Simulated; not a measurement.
{"formula": "Cu9Au2Ge", "space_group": "P4/mmm", "property": "orbital make-up of the electronic states", "method": {"name": "r²SCAN, with Löwdin's projections of the states", "program": "our DFT code", "known_error": "In our tests on 61 crystals, our DFT code and VASP agreed within 0.05 eV on a centre and 1 point on a share nine times in ten, but another choice of orbitals often changes a share by 10 to 60% of itself, and typically moves a centre by 0.1 eV, or by 0.3 for an early metal's d and 0.7 for a metal's p."}, "notes": ["Our DFT code projects the states on free atoms' orbitals, made orthogonal by Löwdin's method, and our own script averages over energy, so counts and shares are approximate.", "A shell's centre is the mean energy of the middle 80% of its filled states, over all its element's atoms, and its marks are the means around their 10% and 90% points. Its count includes its share of the bonds, so a formally empty shell has one too.", "Energies are from the Fermi level, and states are counted down to −12 eV, or −17 for Ge 4s and Ge 4p. A shell may have gaps between its marks, so its centre is a mean and needn't be a level. Weight in a distant band can pull a mark far out, and the centre too.", "Densities of states are of both spins, and are converged to about 5%, except beside narrow peaks and in dips. Those at the Fermi level are averaged over about 0.1 eV, so beside a steep edge they take in its tail.", "These states are calculated without spin–orbit coupling, which would split Au 5d."], "caution": "Some of these results are doubtful; see the notes after them.", "values": {"filled_shells": {"Cu 3d": {"electrons_per_atom": 9.8, "centre_eV": -2.97, "lower_mark_eV": -4.7, "upper_mark_eV": -1.9}, "Au 5d": {"electrons_per_atom": 9.7, "centre_eV": -5.21, "lower_mark_eV": -6.5, "upper_mark_eV": -2.4}, "Ge 4s": {"electrons_per_atom": 1.6, "centre_eV": -9.12, "lower_mark_eV": -11.6, "upper_mark_eV": -1.7}, "Ge 4p": {"electrons_per_atom": 3.4, "centre_eV": -4.35, "lower_mark_eV": -7.3, "upper_mark_eV": -0.6}}, "states_at_the_fermi_level_per_eV_per_atom": 0.3, "mean_states_per_eV_per_atom_in_ranges_from_the_fermi_level": {"−1.5 to 0 eV": 0.37, "−0.3 to 0 eV": 0.31, "0 to 0.3 eV": 0.31, "0 to 1.5 eV": 0.25}, "shares_at_the_fermi_level_percent": {"Cu 3d": 27, "Ge 4p": 15, "Au 5d": 5, "Ge 4s": 3, "the rest": 50}, "states_at_the_fermi_level_per_eV_per_atom_of_its_element": {"Cu 3d": 0.11, "Au 5d": 0.084, "Ge 4s": 0.098, "Ge 4p": 0.55}}, "structure": {"cell": {"a": 3.736, "c": 11.023}, "sites": [["Cu", "1a", 0, 0, 0], ["Cu", "2e", 0, 0.5, 0.5], ["Cu", "2g", 0, 0, 0.3287], ["Cu", "4i", 0, 0.5, 0.1598], ["Au", "2h", 0.5, 0.5, 0.3319], ["Ge", "1c", 0.5, 0.5, 0]], "relaxed_in": "r²SCAN", "starting_structure": "a calculated one from the Alexandria database"}, "ground_state": {"method": "r²SCAN", "program": "our DFT code", "energy_above_hull_meV_per_atom": 16, "magnetic_order": "none"}, "notes_on_the_results": {"notes": ["Within 1.5 eV of the Fermi level the density of states, per eV and atom and averaged over about 0.1 eV, is highest (0.61) at the lower end of that range. Within 1.5 eV of the Fermi level it is lowest (0.21) at the upper end of that range.", "The rest of the states lies in shells that aren't named, such as most elements' outer s, or in no orbital, as between the atoms. At the Fermi level it is so large that the named shells are a poor description. Most metals' empty p shells aren't projected on, so their neighbours' counts and shares take in part of that weight."]}, "run_times": {"this_property": ["Our DFT code, r²SCAN single point with density of states (12 atoms, 400 k-points, 1,944-point k-mesh for the density of states): 33 s on 16 vCPUs (AMD EPYC)."]}}